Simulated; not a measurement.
{"formula": "Li3BN2", "space_group": "P2_1/c", "property": "Seebeck coefficient against doping and temperature", "of": {"carriers": "holes"}, "method": {"name": "Boltzmann equation at a constant relaxation time, on HSE06's bands with spin–orbit coupling, as our own script fitted them to its levels and r²SCAN's", "program": "The DFT code and BoltzTraP2 26.3.1", "known_error": "In our only tests with gaps over 1 eV in r²SCAN, on three oxides and TiCoSb, whose gaps reach 2.2 eV, it fell short of all 14 measured coefficients, typically by a third."}, "notes": ["BoltzTraP2 interpolated the bands from 303 k-points that symmetry leaves distinct, and misses further points near the edges by about 2 meV.", "Each mass is that of one parabolic band with as many holes and the same conductivity or Seebeck coefficient.", "The values without an axis are for grains of all orientations side by side. In so low a symmetry the axes are the conductivity's principal ones, which are found anew at each doping and temperature.", "While one sign of carrier conducts, the coefficient depends on how the relaxation time changes with energy, and not on its length. The second set of values has scattering in proportion to the density of states, which in doped crystals missed measurements by more, nearly always falling short, and sometimes had the wrong sign.", "Doping only moves the Fermi level in the static crystal's bands, which is crude at 10²¹ per cm³. Phonon drag and polarons are left out, and whether the crystal can be so doped or so heated isn't calculated.", "The remaining notes are on the crystal's structure and ground state.", "The gap in r²SCAN is typically 20 to 30% too narrow, by our tests."], "caution": "Some of these results are doubtful; see the notes after them.", "structure": {"cell": {"a": 5.105, "b": 7.039, "c": 6.722, "beta": 112.85}, "sites": [["Li", "4e", 0.2428, 0.2078, 0.3136], ["Li", "4e", 0.2487, 0.5126, 0.1247], ["Li", "4e", 0.2503, 0.5167, 0.5012], ["B", "4e", 0.2851, 0.6803, 0.8239], ["N", "4e", 0.0652, 0.5618, 0.7813], ["N", "4e", 0.4938, 0.2032, 0.1338]], "relaxed_in": "r²SCAN", "starting_structure": "a calculated one from the Materials Project"}, "values": {"net_doping_per_cm3": [1e+18, 1e+19, 1e+20, 1e+21], "seebeck_coefficient_microvolt_per_K": {"300 K": [642, 444, 249, 80], "600 K": [723, 525, 328, 144], "900 K": [778, 580, 383, 196]}, "seebeck_coefficient_with_scattering_by_density_of_states_microvolt_per_K": {"300 K": [599, 402, 212, 54], "600 K": [676, 478, 281, 93], "900 K": [719, 521, 323, 130]}, "seebeck_coefficient_by_axis_microvolt_per_K": {"best conducting": {"300 K": [642, 444, 250, 81], "600 K": [723, 525, 328, 145], "900 K": [780, 582, 385, 199]}, "second": {"300 K": [637, 439, 242, 73], "600 K": [714, 516, 319, 134], "900 K": [766, 567, 370, 180]}, "third": {"300 K": [664, 466, 272, 97], "600 K": [753, 554, 357, 170], "900 K": [809, 611, 413, 223]}}, "conductivity_over_relaxation_time_1e18_per_ohm_m_s": {"300 K": [0.012, 0.12, 1.2, 12], "600 K": [0.012, 0.12, 1.2, 11], "900 K": [0.01, 0.1, 1.0, 9.7]}, "conductivity_over_relaxation_time_by_axis_1e18_per_ohm_m_s": {"best conducting": {"300 K": [0.019, 0.19, 1.9, 19], "600 K": [0.018, 0.18, 1.8, 17], "900 K": [0.016, 0.16, 1.6, 15]}, "second": {"300 K": [0.015, 0.15, 1.5, 13], "600 K": [0.013, 0.13, 1.3, 12], "900 K": [0.011, 0.11, 1.1, 9.9]}, "third": {"300 K": [0.0031, 0.031, 0.32, 4.1], "600 K": [0.0037, 0.037, 0.38, 4.0], "900 K": [0.0038, 0.038, 0.38, 3.9]}}, "fermi_level_below_the_valence_band_top_eV": {"300 K": [-0.13, -0.07, 0.0, 0.11], "600 K": [-0.31, -0.19, -0.07, 0.09], "900 K": [-0.52, -0.34, -0.16, 0.05]}, "conductivity_mass_in_electron_masses": {"300 K": [2.3, 2.3, 2.3, 2.3], "600 K": [2.4, 2.4, 2.4, 2.6], "900 K": [2.7, 2.7, 2.7, 2.9]}, "seebeck_mass_in_electron_masses": {"300 K": [3.2, 3.1, 3.1, 2.8], "600 K": [3.0, 3.0, 2.9, 2.9], "900 K": [3.0, 3.0, 3.0, 3.1]}, "highest_power_factor_over_relaxation_time_1e10_W_per_m_K2_s": {"300 K": 9.7, "600 K": 23, "900 K": 37}, "doping_at_that_power_factor_per_cm3": {"300 K": 4e+20, "600 K": 9e+20, "900 K": 1e+21}, "seebeck_coefficient_at_that_power_factor_microvolt_per_K": {"300 K": 149, "600 K": 150, "900 K": 196}, "gap_of_these_bands_eV": 4.7}, "ground_state": {"method": "r²SCAN", "program": "dft", "energy_above_hull_meV_per_atom": 0, "magnetic_order": "none"}, "notes_on_the_results": {"notes": ["The bands are r²SCAN's, corrected by a fit to HSE06's own levels at 49 k-points. Near the edges the fit misses a point that is left out of it by about 2 meV, on average.", "The bands have a gap of 4.70 eV, against a gap of 4.00 eV in r²SCAN with spin–orbit coupling.", "Within 0.3 eV of their top, the valence bands have maxima at the zone-boundary point k = (0.5, 0, 0) (one valley), at the zone-boundary point k = (0.5, 0.5, 0) (one valley, 0.07 eV lower) and at the zone-boundary point k = (0.5, 0.5, 0) (one valley, shared by 2 bands, 0.27 eV lower). Here k is in the reciprocal axes of the conventional cell. Valleys with a barrier of under 15 meV between them count as one.", "The highest power factor is sought among the dopings of 10¹⁷ to 10²¹ per cm³ that give the coefficient the carriers' own sign, and leave the Fermi level within 0.5 eV of the gap. At 900 K it is still rising at one of those limits."]}, "run_times": {"this_property": ["r²SCAN+SOC single point with band energies, 6 runs (24 atoms, 48 k-points): from 10 s (bands at 9 k-points) to 30 s (bands at 90 k-points) on 16 vCPUs, summing to 1.7 min.", "Gaussian-process model of a hybrid's correction to the bands, 3 runs: 1 to 2 s each on 4 vCPUs, summing to 5 s.", "HSE06+SOC single point with band energies, 2 runs (24 atoms, 20 k-points, light settings): 51 s (bands at 22 k-points) and 70 s (bands at 18 k-points) on 16 vCPUs (AMD EPYC).", "BoltzTraP2, band interpolation and Boltzmann transport (24 atoms, 11 bands, 303 irreducible k-points): 5 s on 4 vCPUs (Intel Xeon).", "BoltzTraP2, band interpolation and search for valleys (24 atoms, 11 bands, 303 irreducible k-points): 2 s on 4 vCPUs (Intel Xeon).", "Together these used 60 vCPU-minutes."]}}